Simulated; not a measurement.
{"formula": "Na2Cu2US4", "space_group": "C2/m", "property": "refractive index and optical absorption", "method": {"name": "r²SCAN by independent particles, moved to HSE06's gap, without excitons, local fields, phonons or spin–orbit coupling", "program": "dft", "known_error": "We have no test on magnets, and in our tests on 54 other crystals with direct gaps over 1.2 eV, it missed the refractive index measured below the gap by 3% on average."}, "notes": ["Spin–orbit coupling, which is left out, splits a partly filled f shell, and may change the gap and this spectrum markedly.", "The onsets share the error of HSE06's gap. We have no test on such magnets, and in our tests on four magnetic dioxides of actinides HSE06 missed the measured gap by 0.3 eV on average.", "The remaining notes are on the crystal's structure and ground state.", "A partly filled 5f shell has several states in r²SCAN, and a calculation can end in one that is up to 0.1 eV per atom above the lowest, with another gap and another ranking of the magnetic orders.", "The ground state's moments on uranium are the spins alone, without the orbital moments that spin–orbit coupling brings. The real moments on uranium, and their order, may be quite different, or they may vanish.", "r²SCAN puts the filled 5f levels of uranium too high and the empty ones too low, so the real gap may be much wider than r²SCAN's.", "With spin–orbit coupling a gap in r²SCAN is usually too narrow, so it needn't be nearer the real one than the gap without.", "r²SCAN can choose the wrong magnetic order, or give one to a crystal that really has none."], "caution": "Some of these results are doubtful; see the notes after them.", "values": {"refractive_index_at_long_wavelengths": 2.43, "electronic_permittivity": 5.91, "refractive_index_at_589_nm": 2.7, "refractive_index_at_589_nm_by_polarisation": {"perpendicular to the ab plane": 2.34, "along a": 2.71, "along b": 3.0}, "birefringence_at_long_wavelengths": 0.313, "birefringence_at_589_nm": 0.663, "abbe_number": null, "onset_of_direct_absorption_at_1_per_μm_eV": 2.41, "onset_above_band_gap_eV": 0.36, "onset_of_direct_absorption_at_10_per_μm_eV": 2.47, "direct_absorption_at_589_nm_per_μm": 0.15, "efficiency_of_an_ideal_solar_cell_0.5_μm_thick_by_direct_absorption_percent": 13.2}, "structure": {"cell": {"a": 14.068, "b": 3.875, "c": 7.25, "beta": 114.23}, "sites": [["Na", "4i", 0.1338, 0, 0.5652], ["Cu", "4i", 0.3166, 0, 0.0119], ["U", "2a", 0, 0, 0], ["S", "4i", 0.2101, 0, 0.1964], ["S", "4i", 0.4864, 0, 0.252]], "relaxed_in": "r²SCAN", "starting_structure": "a calculated one from the Alexandria database"}, "ground_state": {"method": "r²SCAN", "program": "dft", "energy_above_hull_meV_per_atom": 8, "magnetic_order": "antiferromagnetic", "kind_of_order_is_decided_in_this_method": false}, "notes_on_the_results": {"notes": ["Every transition is moved up by 1.49 eV, which makes the least direct gap 2.05 eV, as in HSE06. That is also its band gap.", "The transition across r²SCAN's least direct gap is forbidden or nearly so: its Kane energy 2|p|²/m is under 0.01 eV. The first transition at that point whose mean Kane energy is 1 eV or more lies 2.57 eV higher.", "Direct absorption that is under 1 per μm, but can still matter in a thick piece, begins at the least direct gap of 2.05 eV.", "Some polarisation reaches 1 per μm at 2.40 eV, and at 2.80 eV all of them do, a spread of 0.40 eV. The first polarisation lies along b and the last at 5° from c, 90° apart.", "Up to 9 eV, the mean ε₂, smoothed by 0.1 eV, has peaks of 3.4 at 2.6 eV, 5.5 at 5.3 eV and 6.9 at 8.3 eV.", "Light of 589 nm lies above the direct gap, so the index there is the real part of a complex one, which we haven't tested and which can change fast with the wavelength. The mean index rises by 0.1939 from 656 to 486 nm, for an Abbe number of 8.8, which doesn't count, since the crystal absorbs at or near those wavelengths.", "Sunlight (AM1.5G) offers 13.4 mA/cm² above the band gap of 2.05 eV, of which a film 500 nm thick on a mirror, with no reflection at its front, absorbs 8.2. With only the radiative loss of a perfect absorber with that gap, a film's efficiency would be 13.2%. That is as uncertain as the absorption near the edge.", "The shift exceeds the gap that it corrects, so the strength of the absorption near the edge is uncertain. Where that absorption is strong, the index is uncertain too, even at long wavelengths. In a magnet one shift for all transitions is crude, and those within an ion's own shell, which colour many such crystals, are missing. With uranium, spin–orbit coupling could lower the edge by anything from almost nothing to about 1.2 eV, and no value from this spectrum is corrected for that. If p, d or f levels of uranium form a band edge, spin–orbit coupling mixes them, which can brighten a weak or forbidden transition, though not one that parity forbids, and can shrink the spread between polarisations. r²SCAN misplaces the f levels of uranium, so the transitions from or to them are unreliable.", "The remaining notes are on the crystal's structure and ground state.", "The magnetic order is undecided, since the lowest states are too close to rank with confidence.", "The gap depends on the order: in r²SCAN and on the same k-points, another state, with a net moment of 2.0 μB per formula unit, has a gap that is 0.19 eV narrower."]}, "run_times": {"this_property": ["HSE06 single point with band energies (18 atoms, 36 k-points, bands at 7 k-points, spin-polarised): 21 min on 16 vCPUs (Intel Xeon).", "HSE06 single point with band energies (18 atoms, 36 k-points, bands at 7 k-points, spin-polarised): 35 min on 32 vCPUs (Intel Xeon).", "PBEsol+U single point, 2 runs (18 atoms, 12 k-points, spin-polarised): 44 s to 2.4 min each on 4 vCPUs (Intel Xeon).", "PBEsol+U single point (18 atoms, 12 k-points, spin-polarised): 1.7 min on 16 vCPUs (Intel Xeon).", "PBEsol+U search for the lowest filling of the orbitals (18 atoms, 12 k-points, spin-polarised, light settings): 16 min on 4 vCPUs (Intel Xeon).", "r²SCAN single point with independent-particle optics, 2 runs (18 atoms, 120 k-points, spin-polarised): 85 s (1 k-point for the optics, 50 empty bands) and 44 min (94 empty bands, k·p interpolation between the k-points) on 16 vCPUs (Intel Xeon).", "Together these used 38 vCPU-hours."]}}